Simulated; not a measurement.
{"material": "amorphous SiO₂/largely crystalline HfO₂ with an oxide layer of 75% Ce and 25% Ga", "family": "dipole layers between amorphous silica and largely crystalline hafnia", "design": {"dopant": "Ce", "codopant": "Ga", "share": 25}, "added_cations_1e14_per_cm2": {"Ce": 5.44, "Ga": 1.81}, "method": "Learned potentials made this structure. NEP89 quenched the two films, and PET-MAD relaxed them, and then, with every mass set to 25 u, melted the middle of the stack at 5000 K, held it at 3200 K for 4.5 ps, cooled it to 1400 K in 9 ps and then to 100 K, and relaxed it. r²SCAN at 500 eV (PAW, Γ point, dipole correction) then relaxed it for up to 12 steps, towards 0.12 eV/Å. Atoms tagged 0 stayed where the potentials put them, and those tagged 2 moved as one body. The undoped stacks' and crystalline oxides' values were calculated beforehand in the DFT code, with the same PAW files. A threshold shift is the vacuum step of a blank, which is the same stack with a layer of HfO₂, less this stack's.", "check_against_measurements": "This method missed its check: for six elements, differences between mean shifts were 0.32 V off, where 0.25 was allowed and predicting no change gives 0.44. That supports a large change's direction, and not its size. The other quantities are unchecked. No measured shift was compared for Ce. No measured shift was compared for Ga.", "limits": "There is no silicon channel, gate metal or fixed charge, and the layer was put at the interface by hand. The potentials have no explicit long-range electrostatics. PET-MAD's energies favour large dipoles more than r²SCAN's do, so it probably exaggerates differences between layers. The slab's free faces can set its gap. The melt's height is fixed by an assumed volume for each oxide, which the added thickness mostly repeats.", "note": "This is one small glass. Its step scatters from glass to glass by 0.6 to 1.2 V, depending on the layer, so only the mean of many is a prediction. A state's shares are as the DFT code divides it among the atoms, and another division would give other shares.", "zero_of_the_shifts": "The blank only adds HfO₂ to HfO₂, which should shift nothing, yet its vacuum step lies 0.26 ± 0.05 V from that of the stack with no layer, for an unknown cause. So the zero of these shifts is unsure by about that much, and those from the blank were mostly more negative than the measured ones.", "threshold_shift_of_all_cells_V": {"mean": -0.463, "standard_error": 0.065, "cells": 123, "mean_from_the_stack_with_no_layer": -0.201}, "r2SCAN": {"vacuum_step_hafnia_less_silica_eV": -1.615, "slab_gap_eV": 1.32, "highest_filled_state_shares": {"Si": 0.0, "O": 0.93, "Hf": 0.05, "Ga": 0.0, "Ce": 0.02}, "lowest_empty_state_shares": {"Si": 0.0, "O": 0.04, "Hf": 0.0, "Ga": 0.0, "Ce": 0.96}, "threshold_shift_V": -0.218, "largest_force_left_eV_per_angstrom": 0.057, "dopants": {"Ce": {"effective_coordination_number": 5.11, "oxygen_bond_angstrom": 2.242, "share_of_its_oxygens_on_Si": 0.56, "share_of_its_oxygens_on_Hf": 0.52}, "Ga": {"effective_coordination_number": 3.92, "oxygen_bond_angstrom": 1.837, "share_of_its_oxygens_on_Si": 1.0, "share_of_its_oxygens_on_Hf": 0.0}}, "Si_O_Si_bridges": 36, "oxygens_on_one_Si": 24, "O_O_bonds": 0}, "structure_from_the_learned_potentials": {"cell_angstrom": [10.5, 10.5, 30.0], "elements": "Si O O O O Si O Si O O O O O O O O Si O O O O Si Si O Si Si Si Si O O O O O O O O O Si O O O Si Si O O O Si O Si Si Si Si O O Si O O O O O O O Si Si O O Si Si O Si O O Hf O O O Hf O O Hf O Hf Hf Hf O O O Hf Hf Hf O O O O O O O O O O O Hf O Hf Hf O O O Hf Hf O Hf O Hf O O O O O Hf Hf O O O O O Hf O O O O Hf Hf O Hf O O O O O O O Hf Hf Ga O O O Ce Ce Ce O Ce O O Ga O Ce O O O O O O Ce O O", "tags": "11111001100110100000000001110111011111111100100110011011011010110000000121211111112121121212121212212222112111111121222221222111221221112222122211111111111111111111111", "positions_angstrom": [[1.76, 9.491, 11.576], [6.089, 1.266, 12.672], [4.726, 5.765, 15.737], [2.428, 8.041, 11.15], [4.312, 0.205, 10.744], [8.188, 0.898, 7.121], [1.486, 5.811, 5.472], [7.711, 1.119, 12.752], [1.252, 6.55, 12.879], [5.612, 6.841, 7.469], [10.018, 4.666, 8.732], [8.424, 3.681, 10.296], [0.762, 4.702, 19.057], [2.063, 1.444, 8.092], [8.842, 9.041, 10.573], [3.98, 1.221, 6.144], [5.26, 0.381, 6.714], [0.76, 6.857, 7.788], [5.217, 0.581, 8.315], [10.128, 4.132, 6.225], [8.543, 2.496, 7.448], [6.962, 6.324, 8.267], [1.515, 7.2, 6.382], [6.756, 0.891, 6.309], [4.861, 9.972, 9.423], [2.081, 6.458, 11.493], [9.512, 2.53, 10.705], [5.426, 5.358, 17.126], [9.312, 0.175, 6.147], [3.316, 2.669, 11.738], [6.802, 4.932, 12.063], [6.9, 3.947, 14.778], [3.102, 7.544, 6.595], [0.28, 9.436, 12.213], [5.88, 3.052, 10.328], [8.049, 9.073, 15.364], [6.271, 9.365, 10.029], [1.619, 1.728, 15.998], [1.651, 10.41, 10.252], [10.295, 1.684, 9.52], [6.561, 5.496, 9.582], [3.298, 3.985, 12.637], [1.259, 4.335, 6.186], [4.125, 8.691, 8.73], [1.445, 5.813, 10.117], [7.865, 5.227, 7.402], [2.407, 1.551, 6.462], [9.787, 6.205, 16.602], [8.399, 3.405, 14.822], [0.943, 5.465, 8.609], [9.067, 4.085, 7.481], [7.744, 9.149, 9.406], [9.565, 4.268, 14.158], [0.387, 9.993, 8.011], [9.24, 9.086, 12.116], [2.056, 4.136, 13.679], [1.448, 0.438, 5.766], [8.489, 1.473, 11.412], [4.591, 3.883, 13.633], [7.754, 7.709, 8.7], [0.141, 2.993, 11.728], [8.077, 10.421, 8.466], [6.913, 4.254, 10.585], [7.753, 8.089, 14.076], [0.643, 8.482, 5.829], [5.111, 9.277, 6.39], [0.287, 9.986, 6.388], [4.492, 8.036, 7.273], [2.027, 2.975, 5.728], [0.948, 0.635, 9.013], [1.867, 4.512, 7.689], [3.375, 5.441, 11.824], [8.385, 9.646, 22.989], [3.079, 0.805, 18.858], [4.504, 9.639, 24.475], [6.908, 1.385, 16.629], [9.892, 4.124, 20.435], [3.263, 8.056, 18.789], [8.75, 4.3, 18.724], [4.482, 7.973, 20.38], [3.183, 2.046, 15.839], [7.348, 5.911, 19.479], [0.55, 0.885, 24.086], [4.564, 0.611, 20.303], [7.27, 0.897, 22.706], [8.924, 6.046, 20.835], [6.876, 6.137, 17.452], [5.802, 0.892, 24.1], [7.152, 2.642, 18.297], [3.142, 6.13, 22.995], [1.728, 5.13, 16.665], [1.695, 9.632, 24.514], [3.222, 6.114, 20.772], [4.504, 6.134, 24.477], [8.567, 9.661, 20.902], [1.697, 6.13, 24.514], [5.882, 6.431, 20.653], [6.95, 6.146, 24.528], [1.7, 2.631, 24.513], [3.289, 9.57, 20.983], [4.554, 4.39, 22.512], [0.553, 7.883, 24.091], [4.551, 0.887, 22.514], [0.552, 4.382, 24.09], [2.156, 2.535, 19.145], [3.835, 7.447, 13.875], [4.508, 2.642, 24.469], [9.651, 9.195, 17.297], [2.367, 6.134, 18.392], [10.355, 4.416, 17.196], [1.159, 0.232, 16.468], [9.786, 8.085, 20.272], [6.358, 4.145, 19.632], [4.515, 4.575, 20.324], [9.797, 0.897, 22.502], [5.638, 9.466, 19.95], [9.802, 7.891, 22.507], [4.555, 7.882, 22.517], [9.755, 9.646, 24.46], [5.801, 4.392, 24.102], [8.388, 6.146, 22.995], [0.358, 9.876, 19.838], [7.273, 7.894, 22.709], [6.95, 2.643, 24.522], [6.947, 9.643, 24.519], [0.554, 2.368, 20.34], [9.535, 0.844, 20.339], [8.355, 7.639, 18.899], [2.024, 0.882, 22.698], [9.756, 6.14, 24.468], [3.538, 2.661, 20.829], [8.386, 2.646, 22.991], [3.14, 9.633, 22.997], [8.906, 3.117, 16.367], [8.424, 7.526, 16.81], [1.074, 2.605, 17.33], [9.799, 4.394, 22.506], [2.028, 7.881, 22.705], [7.272, 4.399, 22.711], [2.024, 4.382, 22.7], [4.561, 5.959, 18.376], [9.758, 2.642, 24.462], [5.803, 7.89, 24.104], [3.14, 2.634, 22.992], [4.888, 1.9, 11.258], [7.555, 6.733, 14.98], [0.599, 1.982, 14.769], [3.196, 4.147, 18.832], [9.075, 0.476, 16.392], [2.245, 6.44, 14.859], [5.83, 5.738, 13.741], [8.965, 7.784, 13.03], [5.266, 2.156, 15.294], [2.632, 10.1, 12.783], [5.708, 3.734, 17.155], [0.454, 3.295, 13.462], [2.065, 7.606, 16.681], [1.659, 9.294, 18.091], [8.219, 10.084, 12.953], [0.804, 7.341, 19.204], [4.941, 0.08, 14.834], [8.56, 2.649, 20.879], [8.838, 1.292, 18.492], [6.367, 8.116, 13.233], [4.579, 9.451, 13.184], [8.266, 1.871, 14.116], [6.009, 1.606, 19.427]]}, "structure_after_r2SCAN": {"cell_angstrom": [10.5, 10.5, 30.0], "elements": "Si O O O O Si O Si O O O O O O O O Si O O O O Si Si O Si Si Si Si O O O O O O O O O Si O O O Si Si O O O Si O Si Si Si Si O O Si O O O O O O O Si Si O O Si Si O Si O O Hf O O O Hf O O Hf O Hf Hf Hf O O O Hf Hf Hf O O O O O O O O O O O Hf O Hf Hf O O O Hf Hf O Hf O Hf O O O O O Hf Hf O O O O O Hf O O O O Hf Hf O Hf O O O O O O O Hf Hf Ga O O O Ce Ce Ce O Ce O O Ga O Ce O O O O O O Ce O O", "tags": "11111001100110100000000001110111011111111100100110011011011010110000000121211111112121121212121212212222112111111121222221222111221221112222122211111111111111111111111", "positions_angstrom": [[1.627, 9.484, 11.632], [5.915, 1.187, 12.572], [4.335, 5.337, 15.55], [2.361, 8.015, 11.287], [4.198, 0.137, 10.71], [8.188, 0.898, 7.121], [1.486, 5.811, 5.472], [7.524, 1.0, 12.611], [1.061, 6.407, 12.845], [5.612, 6.841, 7.469], [10.018, 4.666, 8.732], [8.27, 3.549, 10.088], [0.334, 4.195, 18.957], [2.063, 1.444, 8.092], [8.842, 8.995, 10.563], [3.98, 1.221, 6.144], [5.26, 0.381, 6.714], [0.76, 6.857, 7.788], [5.217, 0.581, 8.315], [10.128, 4.132, 6.225], [8.543, 2.496, 7.448], [6.962, 6.324, 8.267], [1.515, 7.2, 6.382], [6.756, 0.891, 6.309], [4.861, 9.972, 9.423], [1.98, 6.408, 11.528], [9.346, 2.44, 10.627], [5.007, 4.936, 16.96], [9.312, 0.175, 6.147], [3.049, 2.609, 11.454], [6.74, 4.7, 12.002], [6.674, 3.734, 14.708], [3.102, 7.544, 6.595], [0.164, 9.372, 12.307], [5.686, 3.012, 10.225], [7.652, 8.76, 15.251], [6.272, 9.387, 10.045], [1.285, 1.286, 15.874], [1.536, 10.353, 10.282], [10.279, 1.673, 9.513], [6.506, 5.48, 9.563], [3.063, 3.795, 12.515], [1.259, 4.335, 6.186], [4.125, 8.691, 8.73], [1.447, 5.809, 10.112], [7.865, 5.227, 7.402], [2.407, 1.551, 6.462], [9.349, 5.851, 16.691], [8.147, 3.147, 14.82], [0.943, 5.465, 8.609], [9.067, 4.085, 7.481], [7.741, 9.151, 9.402], [9.486, 4.02, 14.51], [0.387, 9.993, 8.011], [9.125, 9.002, 12.131], [1.853, 3.909, 13.593], [1.448, 0.438, 5.766], [8.304, 1.35, 11.265], [4.398, 3.528, 13.413], [7.754, 7.709, 8.7], [-0.201, 3.007, 11.768], [8.077, 10.421, 8.466], [6.793, 4.149, 10.466], [7.525, 7.769, 13.949], [0.643, 8.482, 5.829], [5.111, 9.277, 6.39], [0.287, 9.986, 6.388], [4.492, 8.036, 7.273], [2.027, 2.975, 5.728], [0.948, 0.635, 9.013], [1.867, 4.512, 7.689], [3.248, 5.354, 11.916], [7.879, 9.159, 22.862], [2.534, 0.344, 18.754], [3.998, 9.152, 24.348], [6.576, 1.0, 16.451], [9.396, 3.642, 20.304], [2.82, 7.577, 18.682], [8.288, 3.863, 18.609], [4.034, 7.527, 20.273], [2.859, 1.579, 15.733], [6.9, 5.461, 19.32], [0.044, 0.398, 23.959], [4.052, 0.161, 20.178], [6.764, 0.41, 22.579], [8.435, 5.576, 20.707], [6.434, 5.744, 17.286], [5.295, 0.405, 23.973], [6.724, 2.196, 18.203], [2.636, 5.644, 22.868], [1.337, 4.787, 16.582], [1.189, 9.146, 24.387], [2.757, 5.632, 20.623], [3.998, 5.647, 24.35], [8.078, 9.185, 20.782], [1.19, 5.643, 24.387], [5.411, 5.949, 20.495], [6.443, 5.659, 24.401], [1.193, 2.144, 24.386], [2.794, 9.101, 20.847], [4.048, 3.903, 22.385], [0.046, 7.396, 23.964], [4.044, 0.4, 22.387], [0.045, 3.896, 23.963], [1.662, 2.114, 19.043], [3.649, 7.321, 13.878], [4.001, 2.155, 24.342], [9.237, 8.811, 17.201], [1.934, 5.672, 18.366], [9.978, 4.033, 17.04], [0.756, -0.197, 16.323], [9.314, 7.617, 20.171], [5.906, 3.688, 19.492], [4.079, 4.095, 20.214], [9.291, 0.41, 22.375], [5.162, 9.035, 19.854], [9.295, 7.404, 22.38], [4.048, 7.395, 22.39], [9.248, 9.159, 24.333], [5.295, 3.906, 23.975], [7.881, 5.659, 22.868], [-0.125, 9.407, 19.734], [6.766, 7.407, 22.582], [6.444, 2.157, 24.395], [6.441, 9.157, 24.392], [0.057, 1.892, 20.226], [9.057, 0.36, 20.233], [7.876, 7.224, 18.801], [1.517, 0.396, 22.571], [9.249, 5.654, 24.341], [3.05, 2.176, 20.711], [7.879, 2.16, 22.864], [2.634, 9.146, 22.87], [8.509, 2.682, 16.353], [8.001, 7.17, 16.729], [0.7, 2.178, 17.176], [9.293, 3.907, 22.379], [1.522, 7.394, 22.578], [6.766, 3.912, 22.584], [1.518, 3.895, 22.573], [4.104, 5.495, 18.188], [9.252, 2.155, 24.335], [5.297, 7.403, 23.977], [2.634, 2.147, 22.865], [4.709, 1.865, 11.196], [7.355, 6.392, 14.815], [0.362, 1.606, 14.591], [2.771, 3.682, 18.732], [8.683, 0.106, 16.279], [2.059, 6.16, 14.814], [5.61, 5.436, 13.604], [8.834, 7.664, 12.994], [4.936, 1.822, 15.142], [2.538, 10.127, 12.79], [5.327, 3.318, 16.984], [0.234, 3.065, 13.492], [1.641, 7.293, 16.529], [1.225, 8.874, 18.014], [8.027, 9.973, 12.883], [0.347, 6.883, 19.116], [4.818, -0.205, 14.662], [8.049, 2.171, 20.735], [8.372, 0.823, 18.382], [6.197, 7.764, 13.03], [4.396, 9.153, 13.008], [8.119, 1.745, 13.946], [5.446, 1.159, 19.188]]}, "run_times": ["melt and quench of 2 cells with the learned potential PET-MAD, 64 runs (167 atoms): 2,063 to 5,001 s each on 4 vCPUs (AMD EPYC, Intel Xeon).", "r²SCAN relaxation, 128 runs (167 atoms): 434 to 13,799 s each on 16 vCPUs (AMD EPYC, Intel Xeon).", "HSE06 single point, 4 runs (167 atoms): 563 to 1,136 s each on 16 vCPUs (AMD EPYC, Intel Xeon)."]}